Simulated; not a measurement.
{"formula": "Sr4Bi2O", "space_group": "I4/mmm", "property": "point defect", "of": {"defect": "O vacancy"}, "method": {"name": "r²SCAN+rVV10 supercell at one k-point, searched from several starting structures in PBEsol, corrected for its size, and set against HSE06's band edges", "program": "VASP 6.6.1, with our DFT code for the band edges and the permittivity, and pydefect 0.10.1 for the correction", "known_error": "Seven anion vacancies' levels were 0.6 eV from measured ones on average; formation energies were 0.5 eV off for Schottky and Frenkel pairs, nearly all in halides, and a like calculation of neutral oxygen vacancies was 0.8 eV off."}, "notes": ["Charges from +2 to 0 were calculated, in a supercell of 56 atoms whose images lie 10.0 Å apart. There, at one mean-value k-point, away from Γ, VASP relaxed five defect structures with PBEsol, and then, with r²SCAN+rVV10, the best at each charge that the defect held. A relaxation stops, often at its first step in the second functional, once it is predicted to gain under 4 meV more in the first or 8 meV in the second, and that gain is counted. One that runs out of steps may have up to 50 meV left. The size correction (after Kumagai and Oba) uses a static permittivity taken as 18 to over 200 by axis. In our DFT code's perturbation theory with r²SCAN a polar vibration is imaginary, at 34i cm⁻¹, so the crystal has no static permittivity of its own, and that vibration is taken as real and very soft.", "The remaining notes are on the crystal's structure and ground state.", "Without spin–orbit coupling, the gap in r²SCAN+rVV10 of a compound of Pb, Bi or Po can be far wider than the real one, as it is in PbTe and Bi₂Te₃.", "With spin–orbit coupling a gap in r²SCAN+rVV10 is usually too narrow, so it needn't be nearer the real one than the gap without."], "caution": "Some of these results are doubtful; see the notes after them.", "values": {"host_band_gap_eV": 1.42, "stable_charges": [1, 0], "further_charges_may_be_stable": true, "transition_levels": [{"charges": "+1/0", "above_valence_band_eV": 1.12, "below_conduction_band_eV": 0.3}], "formation_energy_with_fermi_level_at_valence_band_top_eV": {"+2": -0.61, "+1": -0.81, "0": 0.31}, "formation_energy_with_fermi_level_in_mid_gap_eV": -0.1, "growth_for_these_energies": {"favours_the_defect": "most", "chemical_potentials_from_elements_at_0_K_eV": {"O": -6.33}, "in_equilibrium_with": ["elemental Sr", "solid Sr₅Bi₃ from the Materials Project"]}, "opposite_growth": {"chemical_potentials_from_elements_at_0_K_eV": {"O": -4.14}, "in_equilibrium_with": ["solid SrO from the Materials Project", "solid Sr₂Bi₃ from the Materials Project"], "adds_to_formation_energy_eV": 2.18}, "unpaired_electrons": {"+1": 1, "0": 0}, "capture_of_a_carrier": {"charge_before": 0, "captures": "hole", "zero_phonon_line_eV": 1.12, "relaxation_energy_eV": 0.27, "mean_phonon_energy_meV": 18, "huang_rhys_factor": 15.5, "classical_barrier_to_nonradiative_capture_eV": 0.66, "emission_peak_if_radiative_eV": 0.85, "emission_width_at_300_K_eV": 0.29}}, "structure": {"cell": {"a": 5, "c": 17.445}, "sites": [["Sr", "4c", 0, 0.5, 0], ["Sr", "4e", 0, 0, 0.1668], ["Bi", "4e", 0, 0, 0.361], ["O", "2a", 0, 0, 0]], "relaxed_in": "r²SCAN+rVV10", "starting_structure": "a calculated one from the Open Quantum Materials Database"}, "ground_state": {"method": "r²SCAN+rVV10", "program": "our DFT code", "energy_above_hull_meV_per_atom": 0, "magnetic_order": "none"}, "notes_on_the_results": {"notes": ["By its imaginary polar vibration the perfect crystal would distort at 0 K, and these numbers are for the undistorted form.", "Aligned by the mean electrostatic potential, HSE06's valence-band top lies 0.17 eV below r²SCAN+rVV10's, and its conduction-band bottom 0.08 eV above r²SCAN+rVV10's, whose gap is 1.17 eV with the supercell's settings. These values leave out spin–orbit coupling, which narrows the ground state's gap by 0.51 eV. Unless it is said below, a deep level stays put while those edges move, so its depth changes by that edge's shift.", "At a charge of +1, with one unpaired electron and 68% of the atoms' spin on six Sr, its 6 nearest Sr (at first 2.50 to 2.91 Å away) move about 0.15 Å outwards. At a charge of 0, its 6 nearest Sr (at first 2.50 to 2.91 Å away) move about 0.1 Å outwards.", "At a charge of 0 the defect can capture a hole from the valence-band top, which frees 1.12 eV. The atoms then move, by 2.6 amu^½ Å in mass-weighted distance, and give 0.27 eV to phonons, so the emission peaks at 0.85 eV. Of that relaxation, 0.10 eV is the correction for the cell's size, mostly for the ions' polarisation beyond it. The motion and its forces are only those within the cell. By the forces that set off that motion, the phonons' mean energy is 18 meV, and so the Huang–Rhys factor is 16. That makes the band 0.16 eV wide at half its height in the cold, and 0.29 eV at 300 K. The two states' parabolas cross 0.66 eV up, which is the classical barrier to capture without light. Any error in HSE06's gap passes into these energies. Stiff modes rule the phonons' mean energy, so the Huang–Rhys factor is a lower bound. In our tests in GaN, this method's emission peaks were 0.15 to 0.9 eV too low.", "No run was made at a negative charge, since the search stops where PBEsol shows no level of the defect's own for more electrons, so such a state isn't ruled out.", "O₂ is taken as no richer than at 1000 K and 1 bar, and all else is at 0 K. With the Fermi level less than 0.81 eV above the valence-band top its energy is below zero, so it would form until it had pushed the Fermi level back."]}, "run_times": {"this_property": ["Our DFT code, r²SCAN single point, 2 runs (7 atoms): 9 s (75 k-points) and 10 s (243 k-points) on 4 vCPUs (AMD EPYC).", "Our DFT code, r²SCAN single point with band energies, 4 runs (7 atoms, 75 k-points): from 5 s (bands at 6 k-points) to 10 s (bands at 50 k-points) on 4 vCPUs (AMD EPYC), summing to 28 s.", "Our DFT code, HSE06 single point (7 atoms, 64 k-points): 39 s on 16 vCPUs (Intel Xeon).", "Our DFT code, r²SCAN single point with band energies (7 atoms, 147 k-points, bands at 4 k-points): 8 s on 4 vCPUs (Intel Xeon).", "Our DFT code, r²SCAN DFPT Γ-point phonons, permittivity and Born charges with their ground state (7 atoms, 100 k-points, further k-points of its own for the field's response): 56 s on 16 vCPUs (Intel Xeon).", "Our DFT code, r²SCAN DFPT Γ-point phonons with their ground state (7 atoms, 392 k-points): 22 s on 16 vCPUs (AMD EPYC).", "pydefect, finite-size charge corrections, 7 runs: 1 to 2 s each on 4 vCPUs, summing to 13 s.", "Its runs, timed or not, include those on the perfect crystal, and any on an element, but not those behind its hull of competing phases."]}}